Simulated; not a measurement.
{"molecule": "MoF(OH)", "what": "How fluoro(hydroxo)molybdenum ionises, takes up an electron and breaks into ions, in the gas", "formula": "HFMoO", "ligands": {"OH": "hydroxo"}, "about": "Each species is calculated as one molecule in vacuum, in its lowest form found. Molecules are chosen to fill series, and some have never been made.", "series": ["The ions of MF(OH), in the gas", "The ions of Mo(OH)X, in the gas", "The ions of MoFX, in the gas", "The ions of MoFₙ(OH), in the gas", "The ions of MoF₂₋ₙ(OH)ₙ, in the gas", "Ions by the loss of F from MF(OH), in the gas", "Ions by the loss of X from Mo(OH)X, in the gas", "Ions by the loss of F from MoFX, in the gas", "Ions by the loss of F from MoFₙ(OH), in the gas", "Ions by the loss of OH from MF(OH), in the gas", "Ions by the loss of OH from Mo(OH)X, in the gas", "Ions by the loss of X from MoFX, in the gas", "Ions by the loss of OH from MoFₙ(OH), in the gas"], "method": {"program": "PySCF 2.15.1, with density fitting. Our own code converges most of its orbitals, by direct minimisation, moves the atoms, and does some of its sums in a faster order.", "structures": "Relaxed in ωB97X-D3(BJ) and def2-TZVP (def2-SVP on C and H past 12 atoms), with core potentials beyond Kr, and with diffuse s and p functions for an anion. Differences of its forces gave the harmonic vibrations. Hirshfeld's charges and spins rest on spherical, spin-restricted Hartree–Fock atoms in their ground configurations, with fractional fillings.", "search": "A neutral's shapes, conformers and spins were searched with the learned potential OrbMol-v2, and then with DFT. Each ion was relaxed in its likely spins, first in def2-SVP, from the neutral's structure, from forms that the potential proposed and, with up to 8 atoms, from stretched and bent ones. It's the lowest form that any start reached, even if its bonds changed. Other isomers weren't searched for, and may lie lower.", "energies": "Differences of single points on those structures, with all electrons and scalar relativity (X2C), in x2c-TZVPPall with diffuse s, p and d functions (on H, x2c-TZVPall with a diffuse s). Each electronic state is the lowest found in ωB97X-D3(BJ), and the other methods start from it. Open shells are unrestricted, and so is a singlet where that was found to lower it. The main method is ωB97M-V, whose VV10 term is added after convergence, and B2GP-PLYP is a double hybrid. Each species has the spin that is lowest in ωB97M-V, unless all three other functionals put another lower. PBE0, and r²SCAN more so, tend to spread a hole or an extra electron too widely, which makes such ions too stable. An anion counts only if it holds its electron, in ωB97M-V and at its own structure, since the energy of one that doesn't depends on the basis.", "CCSD(T)": "On BHandHLYP's determinant of the same state, in x2c-QZVPPall with diffuse s to f functions (on H, x2c-TZVPPall with diffuse s and p). The empty orbitals are cut to the natural ones with fillings over about 10⁻⁴, and MP2 adds the rest. The valence is correlated, with the outer core of groups 1 to 12 and the filled d shell of groups 13 and 14. It isn't extrapolated to a complete basis.", "shared_terms": "Every method's value includes the same spin–orbit shift, from two-component X2C with Boettger's screening, in a split-valence basis, with 30% exact and 70% non-collinear Slater exchange, whose spin part is scaled where a transition metal's spin would otherwise change. In tests that scaling itself lowered a state by up to 0.14 eV (2% of an ionisation energy), and which states had it isn't recorded. The shift can also miss much of a degenerate level's lowering, which matters most in small radicals of heavy metals. Adiabatic values and thresholds are for 0 K, with the same unscaled zero-point energies. Vertical ones have none. An affinity is positive where the anion lies below the neutral.", "neutrals_whose_search_was_refined_in_PBE0-D3(BJ)_in_dft": ["MoF", "OH"]}, "checks_against_measurements": ["On 24 measured vertical ionisation energies of transition metals' compounds (d⁰ and d¹⁰ halides and oxides, metallocenes and two carbonyls), ωB97M-V is off by a mean of 0.22 eV (2.3%), which passes the limit of 5% that was set beforehand, as do its trends. It had no case like this one, so this counts as unchecked.", "On 23 measured adiabatic ionisation energies of transition metals' compounds (small oxides, carbonyls, Cp compounds and three monofluorides), ωB97M-V is off by a mean of 0.22 eV (2.9%), which passes the limit of 5% that was set beforehand, as do its trends. It had no case like this one, so this counts as unchecked.", "On 36 measured adiabatic electron affinities of transition metals' compounds (mostly oxides and carbonyls, with only two halides), ωB97M-V is off by a mean of 0.20 eV (9.8%), which passes the limit of 12% that was set beforehand, as do its trends. It had no case like this one, so this counts as unchecked.", "On 14 measured vertical detachment energies (two thirds of them of metal halides' closed-shell anions), ωB97M-V is off by a mean of 0.13 eV (2.7%), but that is too few to judge. It gave no value for 1 more. Its mean signed error is -2.0%, and its largest is 0.22 eV. Its differences between related molecules are 17% off, and 5 of the 5 that are clearly not zero have the right sign. The other methods' mean errors are PBE0-D3(BJ) 11.1% on 14, r²SCAN-D4 15.0% on 14, B2GP-PLYP-D3(BJ) 5.4% on 14, CCSD(T) 1.2% on 14.", "On 16 measured thresholds of dissociative ionisation (of halomethanes, three hydrides and three carbonyls), ωB97M-V is off by a mean of 0.25 eV (2.1%), which passes the limit of 3% that was set beforehand, as do its trends. It had no case like this one, so this counts as unchecked.", "Vertical affinities and the other thresholds have no check of their own."], "check_of_the_search": "120 of these molecules, of up to 25 atoms, were drawn at random and calculated again from other starts, with twice the search. Of 63 main-group ones, 59 kept their ionisation energies and adiabatic affinity within 0.05 eV (about 0.5% of an ionisation energy), and in 1 a value changed by over 0.2 eV or only one search found the ion. Of 57 with a transition metal, 54 kept their ionisation energies and adiabatic affinity within 0.05 eV (about 0.5% of an ionisation energy), and in none a value changed by over 0.2 eV or only one search found the ion.", "check_in_a_second_code": "Psi4 1.11 repeated ωB97M-V's single points for 56 small molecules drawn at random, from its own first guess and with no search for the electronic state. Of 99 adiabatic ionisation energies and affinities, 88 agree within 0.02 eV (about 0.2% of an ionisation energy, or 1% of an affinity), and 9 differ by over 0.1 eV. In 8 of those Psi4's total energies are the higher, as they would be if it stopped in a higher state. The median difference is 0.3 meV. ", "doubts": ["Some of these results are doubtful; see the notes after them."], "ionisation": {"vertical_ionisation_energy": {"eV": {"ωB97M-V": 8.25, "PBE0-D3(BJ)": 8.36, "r²SCAN-D4": 8.34, "B2GP-PLYP-D3(BJ)": 8.3, "CCSD(T)": 8.39}, "agreement": "They agree on its sign, and span 0.14 eV (2% of ωB97M-V's).", "of_which_eV": {"spin–orbit": -0.01}}, "adiabatic_ionisation_energy": {"eV": {"ωB97M-V": 7.86, "PBE0-D3(BJ)": 7.9, "r²SCAN-D4": 7.82, "B2GP-PLYP-D3(BJ)": 7.8, "CCSD(T)": 7.84}, "agreement": "They agree on its sign, and span 0.10 eV (1% of ωB97M-V's).", "of_which_eV": {"zero-point": 0.02, "spin–orbit": -0.01}}, "the_ion's_relaxation_from_the_neutral's_structure_in_ωB97M-V_eV": -0.41, "the_orbital_that_is_emptied_in_ωB97M-V": {"percent_on": {"Mo 4d": 45, "Mo 5s": 37, "O 2p": 8, "beyond the free atoms' filled and partly filled shells": 7}, "rms_radius_Å": 1.6, "without_that_electron_it_is_a": "quartet"}}, "attachment": {"vertical_electron_affinity": {"eV": {"ωB97M-V": 0.86, "PBE0-D3(BJ)": 0.64, "r²SCAN-D4": 0.57, "B2GP-PLYP-D3(BJ)": 0.73, "CCSD(T)": 0.87}, "agreement": "They agree on its sign, and span 0.30 eV (35% of ωB97M-V's).", "of_which_eV": {"spin–orbit": 0.0}}, "adiabatic_electron_affinity": {"eV": {"ωB97M-V": 0.87, "PBE0-D3(BJ)": 0.95, "r²SCAN-D4": 0.9, "B2GP-PLYP-D3(BJ)": 0.93, "CCSD(T)": 1.0}, "agreement": "They agree on its sign, and span 0.13 eV (15% of ωB97M-V's).", "of_which_eV": {"zero-point": 0.05, "spin–orbit": 0.0}}, "anion's_vertical_detachment_energy": {"eV": {"ωB97M-V": 1.49, "PBE0-D3(BJ)": 1.62, "r²SCAN-D4": 1.54, "B2GP-PLYP-D3(BJ)": 1.53, "CCSD(T)": 1.58}, "agreement": "They agree on its sign, and span 0.13 eV (9% of ωB97M-V's).", "of_which_eV": {"spin–orbit": 0.0}}, "the_ion's_relaxation_from_the_neutral's_structure_in_ωB97M-V_eV": 0.04, "the_extra_electron's_orbital_in_the_relaxed_anion_in_ωB97M-V": {"percent_on": {"Mo 4d": 76, "O 2p": 13, "F 2p": 6}, "rms_radius_Å": 1.4, "without_that_electron_it_is_a": "quintet"}}, "breaking": {"a_threshold_is": "The least energy that an electron has to bring, for two parts at rest in their lowest forms. An ion can appear later than that, since no barrier or rate of breaking is calculated, and attachment happens only at the molecule's resonances, which aren't calculated either. A negative threshold means that the step gives out energy. To break a bond into neutrals or an ion pair, an electron usually has to excite the molecule first, which can take several eV more than the energy given. Only the breaks that are listed were calculated, and another, such as one within a ligand or the loss of H2 or HX, may need less.", "breaks": [{"parts": [{"species": "Mo(OH)", "name": "hydroxomolybdenum", "spins": {"Mo(OH)": "sextet", "Mo(OH)⁺": "quintet", "Mo(OH)⁻": "quintet"}, "in_ωB97M-V_eV": {"adiabatic ionisation energy": 7.39, "adiabatic electron affinity": 0.74}}, {"species": "F", "name": "fluorine atom", "spins": {"F": "doublet", "F⁺": "triplet", "F⁻": "singlet"}, "in_ωB97M-V_eV": {"adiabatic ionisation energy": 17.43, "adiabatic electron affinity": 3.34}}], "thresholds": [{"bond dissociation energy at 0 K": "MoF(OH) → Mo(OH) + F", "eV": {"ωB97M-V": 5.41, "PBE0-D3(BJ)": 5.27, "r²SCAN-D4": 5.39, "B2GP-PLYP-D3(BJ)": 5.43, "CCSD(T)": 5.42}, "agreement": "They agree on its sign, and span 0.16 eV (3% of ωB97M-V's).", "of_which_eV": {"zero-point": -0.07, "spin–orbit": 0.0}}, {"dissociative ionisation": "e⁻ + MoF(OH) → Mo(OH)⁺ + F + 2 e⁻", "eV": {"ωB97M-V": 12.8, "PBE0-D3(BJ)": 12.84, "r²SCAN-D4": 13.15, "B2GP-PLYP-D3(BJ)": 12.89, "CCSD(T)": 13.0}, "agreement": "They agree on its sign, and span 0.35 eV (3% of ωB97M-V's).", "of_which_eV": {"zero-point": -0.07, "spin–orbit": -0.01}, "dissociation_energy_of_MoF(OH)⁺_into_these_in_ωB97M-V_eV": 4.94}, {"dissociative ionisation": "e⁻ + MoF(OH) → Mo(OH) + F⁺ + 2 e⁻", "eV": {"ωB97M-V": 22.84, "PBE0-D3(BJ)": 22.7, "r²SCAN-D4": 22.92, "B2GP-PLYP-D3(BJ)": 22.8, "CCSD(T)": 22.74}, "agreement": "They agree on its sign, and span 0.22 eV (1% of ωB97M-V's).", "of_which_eV": {"zero-point": -0.07, "spin–orbit": 0.0}, "dissociation_energy_of_MoF(OH)⁺_into_these_in_ωB97M-V_eV": 14.97}, {"dissociative attachment": "e⁻ + MoF(OH) → Mo(OH)⁻ + F", "eV": {"ωB97M-V": 4.67, "PBE0-D3(BJ)": 4.76, "r²SCAN-D4": 4.9, "B2GP-PLYP-D3(BJ)": 4.79, "CCSD(T)": 4.61}, "agreement": "They agree on its sign, and span 0.29 eV (6% of ωB97M-V's).", "of_which_eV": {"zero-point": -0.08, "spin–orbit": 0.0}, "dissociation_energy_of_MoF(OH)⁻_into_these_in_ωB97M-V_eV": 5.55}, {"dissociative attachment": "e⁻ + MoF(OH) → Mo(OH) + F⁻", "eV": {"ωB97M-V": 2.07, "PBE0-D3(BJ)": 2.05, "r²SCAN-D4": 2.11, "B2GP-PLYP-D3(BJ)": 2.07, "CCSD(T)": 2.07}, "agreement": "They agree on its sign, and span 0.06 eV (3% of ωB97M-V's).", "of_which_eV": {"zero-point": -0.07, "spin–orbit": 0.0}, "dissociation_energy_of_MoF(OH)⁻_into_these_in_ωB97M-V_eV": 2.95}, {"ion pair": "e⁻ + MoF(OH) → Mo(OH)⁺ + F⁻ + e⁻", "eV": {"ωB97M-V": 9.47, "PBE0-D3(BJ)": 9.62, "r²SCAN-D4": 9.86, "B2GP-PLYP-D3(BJ)": 9.53, "CCSD(T)": 9.65}, "agreement": "They agree on its sign, and span 0.39 eV (4% of ωB97M-V's).", "of_which_eV": {"zero-point": -0.07, "spin–orbit": -0.01}}]}, {"parts": [{"species": "MoF", "name": "molybdenum monofluoride", "spins": {"MoF": "sextet", "MoF⁺": "quintet", "MoF⁻": "quintet"}, "in_ωB97M-V_eV": {"adiabatic ionisation energy": 7.86, "adiabatic electron affinity": 0.88}}, {"species": "OH", "name": "hydroxyl radical", "spins": {"OH": "doublet", "OH⁺": "triplet", "OH⁻": "singlet"}, "in_ωB97M-V_eV": {"adiabatic ionisation energy": 12.98, "adiabatic electron affinity": 1.7}}], "thresholds": [{"bond dissociation energy at 0 K": "MoF(OH) → MoF + OH", "eV": {"ωB97M-V": 4.17, "PBE0-D3(BJ)": 4.07, "r²SCAN-D4": 4.11, "B2GP-PLYP-D3(BJ)": 4.24, "CCSD(T)": 4.23}, "agreement": "They agree on its sign, and span 0.17 eV (4% of ωB97M-V's).", "of_which_eV": {"zero-point": -0.12, "spin–orbit": 0.0}}, {"dissociative ionisation": "e⁻ + MoF(OH) → MoF⁺ + OH + 2 e⁻", "eV": {"ωB97M-V": 12.03, "PBE0-D3(BJ)": 12.12, "r²SCAN-D4": 12.37, "B2GP-PLYP-D3(BJ)": 12.14, "CCSD(T)": 12.24}, "agreement": "They agree on its sign, and span 0.34 eV (3% of ωB97M-V's).", "of_which_eV": {"zero-point": -0.12, "spin–orbit": -0.01}, "dissociation_energy_of_MoF(OH)⁺_into_these_in_ωB97M-V_eV": 4.17}, {"dissociative ionisation": "e⁻ + MoF(OH) → MoF + OH⁺ + 2 e⁻", "eV": {"ωB97M-V": 17.14, "PBE0-D3(BJ)": 17.02, "r²SCAN-D4": 17.1, "B2GP-PLYP-D3(BJ)": 17.17, "CCSD(T)": 17.15}, "agreement": "They agree on its sign, and span 0.15 eV (1% of ωB97M-V's).", "of_which_eV": {"zero-point": -0.16, "spin–orbit": 0.0}, "dissociation_energy_of_MoF(OH)⁺_into_these_in_ωB97M-V_eV": 9.28}, {"dissociative attachment": "e⁻ + MoF(OH) → MoF⁻ + OH", "eV": {"ωB97M-V": 3.29, "PBE0-D3(BJ)": 3.42, "r²SCAN-D4": 3.5, "B2GP-PLYP-D3(BJ)": 3.45, "CCSD(T)": 3.29}, "agreement": "They agree on its sign, and span 0.21 eV (6% of ωB97M-V's).", "of_which_eV": {"zero-point": -0.13, "spin–orbit": 0.0}, "dissociation_energy_of_MoF(OH)⁻_into_these_in_ωB97M-V_eV": 4.16}, {"dissociative attachment": "e⁻ + MoF(OH) → MoF + OH⁻", "eV": {"ωB97M-V": 2.46, "PBE0-D3(BJ)": 2.49, "r²SCAN-D4": 2.5, "B2GP-PLYP-D3(BJ)": 2.5, "CCSD(T)": 2.45}, "agreement": "They agree on its sign, and span 0.05 eV (2% of ωB97M-V's).", "of_which_eV": {"zero-point": -0.12, "spin–orbit": 0.0}, "dissociation_energy_of_MoF(OH)⁻_into_these_in_ωB97M-V_eV": 3.34}, {"ion pair": "e⁻ + MoF(OH) → MoF⁺ + OH⁻ + e⁻", "eV": {"ωB97M-V": 10.33, "PBE0-D3(BJ)": 10.54, "r²SCAN-D4": 10.76, "B2GP-PLYP-D3(BJ)": 10.4, "CCSD(T)": 10.46}, "agreement": "They agree on its sign, and span 0.43 eV (4% of ωB97M-V's).", "of_which_eV": {"zero-point": -0.11, "spin–orbit": -0.01}}]}], "notes": ["In ωB97M-V the lowest dissociative ionisation here is e⁻ + MoF(OH) → MoF⁺ + OH + 2 e⁻, at 12.03 eV. It's the lowest in the other methods too.", "In ωB97M-V the lowest dissociative attachment here is e⁻ + MoF(OH) → Mo(OH) + F⁻, at 2.07 eV. It's the lowest in the other methods too."]}, "structures": [{"species": "MoF(OH)", "spin": "quintet", "⟨S²⟩_in_ωB97M-V": 6.01, "spins_relaxed": ["singlet", "triplet", "quintet"], "electronic_energies_of_other_low_spins_over_this_one_eV": {"triplet": {"ωB97M-V": 0.53, "PBE0-D3(BJ)": 0.75, "r²SCAN-D4": 0.77, "B2GP-PLYP-D3(BJ)": 0.6}}, "starts_relaxed": {"by the learned potential": 78, "by DFT": 15}, "in_ωB97X-D3(BJ)": {"parts": [{"part": "Mo", "count": 1, "Hirshfeld_charge_e": 0.55, "Hirshfeld_spin": 3.79}, {"part": "F", "count": 1, "distances_Å": {"Mo–F": 1.893}, "Hirshfeld_charge_e": -0.32, "Hirshfeld_spin": 0.1}, {"part": "OH", "count": 1, "distances_Å": {"Mo–O": 1.896}, "Hirshfeld_charge_e": -0.23, "Hirshfeld_spin": 0.11}], "angles_degrees": {"F–Mo–O": [136]}, "zero_point_energy_eV": 0.395, "harmonic_wavenumbers_cm⁻¹": "127 407 635 642 690 3872", "atoms_Å": "Mo 0.000 0.000 0.000; F -1.379 1.268 0.271; O 1.537 -0.576 0.948; H 1.523 -1.191 1.686"}}, {"species": "MoF(OH)⁺", "spin": "quartet", "⟨S²⟩_in_ωB97M-V": 3.76, "spins_relaxed": ["doublet", "quartet"], "electronic_energies_of_other_low_spins_over_this_one_eV": {"doublet": {"ωB97M-V": 0.29, "PBE0-D3(BJ)": 0.48, "r²SCAN-D4": 0.51, "B2GP-PLYP-D3(BJ)": 0.43, "note": "This is a mixture of spins (⟨S²⟩ is 1.12 in ωB97M-V), so the pure doublet's gap may differ much."}}, "starts_relaxed": {"by the learned potential": 44, "by DFT": 12}, "in_ωB97X-D3(BJ)": {"parts": [{"part": "Mo", "count": 1, "Hirshfeld_charge_e": 1.12, "Hirshfeld_spin": 2.93}, {"part": "F", "count": 1, "distances_Å": {"Mo–F": 1.801}, "Hirshfeld_charge_e": -0.16, "Hirshfeld_spin": 0.05}, {"part": "OH", "count": 1, "distances_Å": {"Mo–O": 1.777}, "Hirshfeld_charge_e": 0.03, "Hirshfeld_spin": 0.02}], "angles_degrees": {"F–Mo–O": [145]}, "zero_point_energy_eV": 0.412, "harmonic_wavenumbers_cm⁻¹": "140 486 625 759 871 3767", "atoms_Å": "Mo 0.000 0.000 0.000; F -1.573 0.866 0.135; O 1.194 -1.007 0.847; H 1.543 -1.490 1.613"}}, {"species": "MoF(OH)⁻", "spin": "sextet", "⟨S²⟩_in_ωB97M-V": 8.76, "spins_relaxed": ["doublet", "quartet", "sextet"], "electronic_energies_of_other_low_spins_over_this_one_eV": {"quartet": {"ωB97M-V": -0.15, "PBE0-D3(BJ)": 0.2, "r²SCAN-D4": 0.25, "B2GP-PLYP-D3(BJ)": 0.01}, "doublet": {"ωB97M-V": 0.39, "PBE0-D3(BJ)": 0.71, "r²SCAN-D4": 0.59, "B2GP-PLYP-D3(BJ)": 0.49, "note": "This is a mixture of spins (⟨S²⟩ is 1.41 in ωB97M-V), so the pure doublet's gap may differ much."}}, "starts_relaxed": {"by the learned potential": 60, "by DFT": 18}, "in_ωB97X-D3(BJ)": {"parts": [{"part": "Mo", "count": 1, "Hirshfeld_charge_e": -0.03, "Hirshfeld_spin": 4.74}, {"part": "F", "count": 1, "distances_Å": {"Mo–F": 2.066}, "Hirshfeld_charge_e": -0.5, "Hirshfeld_spin": 0.12}, {"part": "OH", "count": 1, "distances_Å": {"Mo–O": 2.081}, "Hirshfeld_charge_e": -0.48, "Hirshfeld_spin": 0.15}], "angles_degrees": {"F–Mo–O": [172]}, "zero_point_energy_eV": 0.345, "harmonic_wavenumbers_cm⁻¹": "90 104 446 478 573 3880", "atoms_Å": "Mo 0.000 0.000 0.000; F -1.642 1.167 -0.463; O 1.797 -1.020 0.252; H 1.825 -1.707 0.920"}}], "notes_on_the_results": {"doubts": ["The methods disagree on the spin of MoF(OH)⁻: the quartet is lower in ωB97M-V, by up to 0.15 eV. The relaxed MoF(OH)⁻ is taken as the sextet in every method.", "The methods disagree on the spin of MoF⁻: the septet is lower in r²SCAN-D4, by up to 0.07 eV. The relaxed MoF⁻ is taken as the quintet in every method.", "In the reference determinant of B2GP-PLYP-D3(BJ), MoF(OH)⁻ at the neutral's structure is a mixture of spins (⟨S²⟩ is 4.10, against 3.75 for a pure quartet), which makes B2GP-PLYP-D3(BJ) less sure."]}, "run_times": ["search over shapes, conformers and spins, with the learned potential OrbMol-v2, 2 runs (3 to 4 atoms): 14 to 23 s each on 4 vCPUs (AMD EPYC).", "ωB97X-D3(BJ) relaxations of a neutral species, with its vibrations, and its single points in four functionals and with spin–orbit coupling, and its ions at that structure, its Hartree–Fock orbitals and its dipole in small fields, in PySCF, 5 runs (1 to 4 atoms): 14 to 536 s each on 4 vCPUs (AMD EPYC).", "CCSD(T) in a quadruple-zeta basis, in PySCF, 12 runs (2 to 4 atoms): 30 to 357 s each on 8 vCPUs (AMD EPYC, Intel Xeon).", "search over the ions' shapes, conformers and spins, with the learned potential OrbMol-v2, 2 runs (3 to 4 atoms): 19 to 31 s each on 4 vCPUs (AMD EPYC).", "ωB97X-D3(BJ) relaxations of a cation, with its vibrations, and its single points in four functionals and with spin–orbit coupling, in PySCF, 5 runs (1 to 4 atoms): 10 to 386 s each on 4 vCPUs (AMD EPYC, Intel Xeon).", "ωB97X-D3(BJ) relaxations of an anion, with its vibrations, and its single points in four functionals and with spin–orbit coupling, in PySCF, 5 runs (1 to 4 atoms): 13 to 594 s each on 4 vCPUs (AMD EPYC, Intel Xeon).", "CCSD(T) in a quadruple-zeta basis, in PySCF, 6 runs (1 to 2 atoms): 7 to 8 s each on 4 vCPUs (AMD EPYC)."]}